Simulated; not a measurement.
{"formula": "Sr2FeWO6", "space_group": "P-1", "property": "electric field gradients and quadrupole couplings", "method": {"name": "r²SCAN+U (U = 2.5 eV on Fe and 3 eV on W)", "program": "dft", "known_error": "In our tests on 74 crystals, none a known magnet or with a U, 83 quadrupole couplings lay typically 10% from the measured ones, but small ones can be far off, and in four salts with nearly degenerate d orbitals Fe's Mössbauer splittings were mostly 1.6 to 3 times too large."}, "notes": ["The gradients are for atoms at rest. Vzz is the tensor's principal value of largest size. A coupling is the size of eQVzz/h, for the isotope's tabulated quadrupole moment Q (Stone, IAEA, INDC(NDS)-0833, 2021). A site's number counts its element's sites in the structure's order.", "Spin–orbit coupling is left out, which can move the gradients at and beside W. In our tests it moved some heavy elements' by next to nothing, and Bi's in Bi₂Se₃ by over half.", "We haven't compared a gradient at W1 and W2 with measurement, so the known error doesn't cover it.", "The gradients are those of the magnetic state, whose order, uneven filling of the orbitals or slight distortion can give a site a gradient or an asymmetry that the structure's symmetry forbids. Where it makes a site's atoms differ, the largest is given. An NQR line leaves out the hyperfine field of that order, which would split it.", "The remaining notes are on the crystal's structure and ground state.", "In our tests on oxides, the gap in r²SCAN with a U missed measured ones by 0.5 eV on average, and was about as often too wide as too narrow.", "r²SCAN+U can choose the wrong magnetic order, or give one to a crystal that really has none.", "With a U, an order of the d orbitals can distort a crystal far more than it really does."], "caution": "Some of these results are doubtful; see the notes after them.", "structure": {"cell": {"a": 5.563, "b": 5.621, "c": 8.093, "alpha": 90.31, "beta": 90.75, "gamma": 90.05}, "sites": [["Sr", "2i", 0.0021, 0.5013, 0.2501], ["Sr", "2i", 0.4978, 0.9963, 0.2497], ["Fe", "1a", 0, 0, 0], ["Fe", "1h", 0.5, 0.5, 0.5], ["W", "1b", 0, 0, 0.5], ["W", "1e", 0.5, 0.5, 0], ["O", "2i", 0.0045, 0.9685, 0.2635], ["O", "2i", 0.2014, 0.7209, 0.5184], ["O", "2i", 0.217, 0.3002, 0.0078], ["O", "2i", 0.2798, 0.1956, 0.491], ["O", "2i", 0.3029, 0.7759, 0.9806], ["O", "2i", 0.493, 0.5313, 0.2364]], "relaxed_in": "r²SCAN+U (U = 2.5 eV on Fe and 3 eV on W)", "starting_structure": "a calculated one from the Materials Project"}, "values": {"sites": {"Sr1": {"Vzz_1e21_V_per_m2": -3.8, "asymmetry": 0.32, "isotope": "87Sr", "quadrupole_coupling_size_MHz": 28.0, "highest_NQR_line_MHz": 4.63}, "Sr2": {"Vzz_1e21_V_per_m2": -3.66, "asymmetry": 0.39, "isotope": "87Sr", "quadrupole_coupling_size_MHz": 27.0, "highest_NQR_line_MHz": 4.44}, "Fe1": {"Vzz_1e21_V_per_m2": 17.4, "asymmetry": 0.16}, "Fe2": {"Vzz_1e21_V_per_m2": 17.6, "asymmetry": 0.23}, "W1": {"Vzz_1e21_V_per_m2": 8.01, "asymmetry": 0.84}, "W2": {"Vzz_1e21_V_per_m2": 8.52, "asymmetry": 0.83}, "O1": {"Vzz_1e21_V_per_m2": 1.93, "asymmetry": 0.29, "Vzz_axis": "along its bonds to Fe and W", "isotope": "17O", "quadrupole_coupling_size_MHz": 1.19, "highest_NQR_line_MHz": 0.352}, "O2": {"Vzz_1e21_V_per_m2": 2.82, "asymmetry": 0.33, "Vzz_axis": "along its bonds to Fe and W", "isotope": "17O", "quadrupole_coupling_size_MHz": 1.74, "highest_NQR_line_MHz": 0.512}, "O3": {"Vzz_1e21_V_per_m2": 2.86, "asymmetry": 0.22, "Vzz_axis": "towards a neighbouring Fe", "isotope": "17O", "quadrupole_coupling_size_MHz": 1.77, "highest_NQR_line_MHz": 0.527}, "O4": {"Vzz_1e21_V_per_m2": 1.83, "asymmetry": 0.27, "Vzz_axis": "towards a neighbouring Fe", "isotope": "17O", "quadrupole_coupling_size_MHz": 1.13, "highest_NQR_line_MHz": 0.336}, "O5": {"Vzz_1e21_V_per_m2": 1.74, "asymmetry": 0.47, "Vzz_axis": "towards a neighbouring Fe", "isotope": "17O", "quadrupole_coupling_size_MHz": 1.08, "highest_NQR_line_MHz": 0.31}, "O6": {"Vzz_1e21_V_per_m2": 1.93, "asymmetry": 0.46, "Vzz_axis": "along its bonds to Fe and W", "isotope": "17O", "quadrupole_coupling_size_MHz": 1.19, "highest_NQR_line_MHz": 0.345}}}, "ground_state": {"method": "r²SCAN+U", "program": "dft", "energy_above_hull_meV_per_atom": 0, "magnetic_order": "antiferromagnetic"}, "notes_on_the_results": {"notes": ["By Löwdin's projections, O2's p orbital along the axis of Vzz holds 1.64 electrons, and the two across it 1.69 each on average; O3's p orbital along the axis of Vzz holds 1.64 electrons, and the two across it 1.69 each on average; O6's p orbital along the axis of Vzz holds 1.65 electrons, and the two across it 1.68 each on average. These counts move charge from anions to cations, so they compare only between sites with like neighbours, and to about 0.03 electron. In our tests an imbalance of under 0.2 electron followed the gradient poorly.", "Where the asymmetry is near 1, Vzz's sign and axis say little.", "The remaining notes are on the crystal's structure and ground state.", "The crystal's relaxation began in space group C2/m with 20 atoms in the primitive cell, and didn't keep that symmetry.", "The lowest calculated mixture of competing phases rests on the fitted energy of Fe, with which that metal's compounds are usually off by 0.1 eV for each of its atoms, and seldom by over 0.3. Alloys and other metal-rich compounds of Fe are left out in r²SCAN+U, and one of them might lower the mixture.", "The electrons with a U may settle in several states, and this is the lowest that a search found in this cell."]}, "run_times": {"this_property": ["r²SCAN+U single point with electric field gradients (40 atoms, 96 k-points, spin-polarised): 72 s on 16 vCPUs (AMD EPYC).", "r²SCAN+U single point (40 atoms, 96 k-points, spin-polarised): 97 s on 16 vCPUs (AMD EPYC).", "Together these used 45 vCPU-minutes."]}}